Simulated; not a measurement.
{"formula": "CsAgZn2Cl6", "space_group": "C2/c", "property": "electric field gradients and quadrupole couplings", "method": {"name": "r²SCAN+rVV10", "program": "dft", "known_error": "In our tests on 74 crystals, 83 quadrupole couplings of various elements lay typically 10% from the measured ones, and within 25% four times in five, though small ones can be far off."}, "notes": ["The gradients are for atoms at rest. Vzz is the tensor's principal value of largest size. A coupling is the size of eQVzz/h, for the isotope's tabulated quadrupole moment Q (Stone, IAEA, INDC(NDS)-0833, 2021). A site's number counts its element's sites in the structure's order.", "The remaining notes are on the crystal's structure and ground state.", "r²SCAN+rVV10 puts Cu's and Ag's filled d levels too high, so such a compound's gap is typically 1 to 2 eV too narrow, and can close."], "caution": "Some of these results are doubtful; see the notes after them.", "structure": {"cell": {"a": 13.225, "b": 12.185, "c": 6.973, "beta": 105.64}, "sites": [["Cs", "4e", 0, 0.2014, 0.25], ["Ag", "4e", 0, 0.6123, 0.25], ["Zn", "8f", 0.2185, 0.0916, 0.7924], ["Cl", "8f", 0.1097, 0.4352, 0.1307], ["Cl", "8f", 0.1373, 0.0206, 0.0187], ["Cl", "8f", 0.1649, 0.2636, 0.7155]], "relaxed_in": "r²SCAN+rVV10", "starting_structure": "a calculated one from the Alexandria database"}, "values": {"sites": {"Cs": {"Vzz_1e21_V_per_m2": 4.42, "asymmetry": 0.78, "isotope": "133Cs", "quadrupole_coupling_size_MHz": 0.367, "highest_NQR_line_MHz": 0.073}, "Ag": {"Vzz_1e21_V_per_m2": -2.85, "asymmetry": 0.21}, "Zn": {"Vzz_1e21_V_per_m2": 4.11, "asymmetry": 0.95, "isotope": "67Zn", "quadrupole_coupling_size_MHz": 12.1, "highest_NQR_line_MHz": 3.23}, "Cl1": {"Vzz_1e21_V_per_m2": 11.0, "asymmetry": 0.56, "Vzz_axis": "towards a neighbouring Zn", "isotope": "35Cl", "quadrupole_coupling_size_MHz": 21.7, "highest_NQR_line_MHz": 11.4}, "Cl2": {"Vzz_1e21_V_per_m2": 11.6, "asymmetry": 0.58, "Vzz_axis": "at 26° to its shortest bond (to Zn)", "isotope": "35Cl", "quadrupole_coupling_size_MHz": 22.9, "highest_NQR_line_MHz": 12.1}, "Cl3": {"Vzz_1e21_V_per_m2": 12.5, "asymmetry": 0.29, "Vzz_axis": "towards a neighbouring Zn", "isotope": "35Cl", "quadrupole_coupling_size_MHz": 24.7, "highest_NQR_line_MHz": 12.5}}}, "ground_state": {"method": "r²SCAN+rVV10", "program": "dft", "energy_above_hull_meV_per_atom": 24, "magnetic_order": "none"}, "notes_on_the_results": {"notes": ["By Löwdin's projections, Cl1's p orbital along the axis of Vzz holds 1.78 electrons, and the two across it 1.91 each on average; Cl2's p orbital along the axis of Vzz holds 1.80 electrons, and the two across it 1.91 each on average; Cl3's p orbital along the axis of Vzz holds 1.77 electrons, and the two across it 1.93 each on average. These counts move charge from anions to cations, so they compare only between sites with like neighbours, and to about 0.03 electron. In our tests an imbalance of under 0.2 electron followed the gradient poorly.", "Where the asymmetry is near 1, Vzz's sign and axis say little."]}, "run_times": {"this_property": ["r²SCAN+rVV10 single point with electric field gradients (20 atoms, 75 k-points): 28 s on 16 vCPUs (Intel Xeon).", "r²SCAN+rVV10 single point (20 atoms, 75 k-points): 50 s on 16 vCPUs (Intel Xeon).", "Together these used 21 vCPU-minutes."]}}